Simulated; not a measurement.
{"formula": "CaPt5P2", "space_group": "Immm", "property": "optical response and colour of a metal", "method": {"name": "r²SCAN", "program": "dft", "known_error": "In our tests on 21 metals, its reflectance near 633 nm missed the measured one by 4 percentage points in the median, but by 19 to 28 in copper, TiN and AuAl₂, and in an earlier test by 38 in VN."}, "notes": ["The spectrum is that of independent particles, without local fields or spin–orbit coupling. The free electrons' damping isn't calculated, but taken as 0.1 eV. The transitions between bands are smeared by 0.1 eV, and their lifetimes, which would smooth peaks and dips, are left out.", "A reflectance is a flat surface's at normal incidence, and the colour is that of its mirror reflection in daylight. They and ε are means over polarisations. The film is free-standing and has that mean ε, and the sunlight is AM1.5G. The sphere is far smaller than the wavelength, and a value for a range is a mean over photon energy.", "The lowest plasmon is taken as the first energy at which ε₁ rises through zero with an ε₂ under 2, or under 5 if that zero is sharp. The strongest peak of energy loss can lie far higher. Over 8 eV ε₁ often grazes zero, so the plasmon can be many eV wide, and another zero could have counted. Its energy hasn't been tested against measurement."], "structure": {"cell": {"a": 4.073, "b": 6.916, "c": 9.42}, "sites": [["Ca", "2a", 0, 0, 0], ["Pt", "2d", 0.5, 0, 0.5], ["Pt", "8l", 0, 0.2068, 0.3511], ["P", "4j", 0.5, 0, 0.2515]], "relaxed_in": "r²SCAN", "starting_structure": "a calculated one from the Alexandria database"}, "values": {"unscreened_plasma_energy_of_free_electrons_eV": 2.99, "least_unscreened_plasma_energy_over_polarisations_eV": 2.72, "polarisation_of_plasmon_and_onset": "along c", "lowest_plasmon_eV": 16.0, "interband_onset_eV": null, "reflectance_percent": {"450 nm": 44, "550 nm": 46, "633 nm": 49, "650 nm": 48}, "permittivity_at_633_nm": {"ε1": 2.0, "ε2": 17}, "interband_ε2": {"0.5 eV": 61, "0.75 eV": 37, "1 eV": 29, "1.25 eV": 23, "1.5 eV": 16, "2 eV": 16, "3 eV": 10, "5 eV": 7.3}, "colour_CIELAB": {"L*": 74, "a*": 1, "b*": 3, "C*": 3}, "sunlight_absorbed_by_an_opaque_piece_percent": 47, "daylight_through_a_10_nm_film_percent": 30, "width_of_hyperbolic_range_eV": 0.0, "absorption_of_a_small_sphere_in_water_um2_per_um3": {"400 to 700 nm": 17, "700 to 1350 nm": 6.9}, "mean_interband_ε2_from_800_to_2500_nm": 31}, "ground_state": {"method": "r²SCAN", "program": "dft", "energy_above_hull_meV_per_atom": 94, "magnetic_order": "none"}, "notes_on_the_results": {"notes": ["The free electrons' plasma energy is 2.99 eV (2.7 along a, 3.0 along b and 3.2 along c). The plasmon is given for light polarised along c, where the crystal conducts best. That polarisation's ε₁ first rises through zero at 1.69 eV, but with an ε₂ of 18 that is too damped to count as a plasmon. The lowest zero that is sharp, or has little loss, is the plasmon at 16.00 eV.", "For light polarised along c, the ε₂ of the transitions between bands is already over 1 at 0.3 eV, the lowest energy that is looked at, so no onset is given. A clear window, in which it stays under 1 just above the plasmon, is looked for only where the plasmon lies under 5 eV.", "At 633 nm, by axis, ε is 4.3 + 14i along a, 3.4 + 18i along b and −1.6 + 19i along c. Depending on the polarisation, it reflects 43% along a, 49% along b and 54% along c, a contrast of 11 points.", "The absorption of a small sphere of it in water has no strong, clear peak between 0.5 and 5 eV, but rises to 52 μm² per μm³ by 5 eV. The sphere's plasmon needs ε₁ near −3.5 and a small ε₂.", "From 1.88 eV to 3.10 eV, ε₁ is negative for one polarisation and positive for another, and that is the widest of several such stretches. But to count as hyperbolic it has to be larger in size than ε₂ in both, and no such range is 0.05 eV wide. Within that stretch it comes nearest at 2.12 eV, where ε is 3.9 + 13i along a, 2.6 + 18i along b and −3.1 + 15i along c."]}, "run_times": {"this_property": ["r²SCAN single point with independent-particle optics (8 atoms, 540 k-points, 270-point k-mesh for the optics, 126 bands, k·p interpolation between the k-points): 3.3 min on 4 vCPUs (Intel Xeon)."]}}